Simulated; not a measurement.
{"material": "amorphous Si₀.₉Sc₀.₁O₁.₉₅ on GaN", "family": "amorphous insulators on GaN and silicon carbide", "design": {"channel": "GaN", "host": "Si", "guest": "Sc", "share": 0.1, "nitrogen": 0}, "what": "one cell of amorphous Si₀.₉Sc₀.₁O₁.₉₅", "formula": "Sc4O76Si35", "method": "Quenched from the melt with the learned potential PET-MAD, which also gave the vibrations, and relaxed with its cell in r²SCAN (our DFT code). The gap with vibrations is from one snapshot, so its difference from the gap at rest is noisy. A gap is at Γ. It passes over one filled level for every 20 anions, and up to as many empty ones that are spread over fewer than ten atoms. The optical permittivity is from r²SCAN in VASP.", "check_against_measurements": {"summary": "Barriers for holes were compared with 18 photoemission values from three groups, mostly of simple oxides on GaN. A change of insulator within one group's values was 0.63 eV off, against 1.03 eV for predicting no change, but among the metal oxides alone it was hardly better than predicting no change. Barriers for electrons failed the same check (1.6 eV off, no better than no change), and oxynitrides, the interface's own dipole and the other properties are unchecked.", "properties": {"barrier for holes": {"bar": "missed, with an error in a change of 0.63 eV, where 0.5 was allowed and predicting no change gives 1.03", "least_change_taken_as_resolved": "0.65 eV"}}, "failed": {"barrier for electrons": "an error in a change of 1.63 eV, against a bar of 0.50 and 1.60 for predicting no change"}}, "known_limit": "Against 12 measured cases on GaN and SiC, ten of this method's conduction edges were within about 0.8 eV, as often high as low. MgO's was about 3 eV too low, and that of an oxide of Al and Ti 1.5 eV too high. So a change in the barrier for electrons between insulators was no better than predicting none.", "caveats": ["By our own rule, a cell is partly crystallised if its cations' strongest Bragg peak is over half a perfect crystal's. Glassy ones have 0.15 to 0.4 of it, and some lie between.", "The hybrid's gaps of these glasses can miss those of real films by about 2 eV either way. Silica's is 9.9 eV against a measured 8.9 (Afanas'ev and Stesmans, 2000), and MgO's barriers on GaN are 2.3 eV for holes and 0.1 for electrons, against a measured 1.2 and 2.8 (Supardan and colleagues, 2019)."], "quench_ps": 13.8, "partly_crystallised": false, "density_g_cm3": 2.292, "optical_permittivity_zz": 2.235, "gap_ev": {"r2scan": 5.566, "hse06": 7.017, "dielectric_dependent_pbe0": 9.615, "dielectric_dependent_pbe0_with_vibrations": 9.381}, "cations": {"Sc": {"anions_around": 5.25, "median_bond_angstrom": 2.062}, "Si": {"anions_around": 4.0, "median_bond_angstrom": 1.627}}, "largest_force_left_ev_angstrom": 0.065, "structure_from_learned_potential": {"lattice_angstrom": [[11.96, 0.0, 0.0], [0.0, 11.96, 0.0], [0.0, 0.0, 11.96]], "sites_fractional": [["O", 0.0984, 0.0135, 0.7078], ["Sc", 0.4102, 0.8222, 0.7069], ["O", 0.9229, 0.0723, 0.8397], ["O", 0.1304, 0.3826, 0.8863], ["Si", 0.0831, 0.2845, 0.807], ["O", 0.7555, 0.9099, 0.6367], ["Si", 0.9757, 0.6712, 0.7748], ["O", 0.0888, 0.8436, 0.512], ["Si", 0.3083, 0.6676, 0.895], ["O", 0.3617, 0.2803, 0.6199], ["O", 0.3676, 0.6708, 0.7737], ["Si", 0.3792, 0.4941, 0.0514], ["O", 0.9803, 0.1534, 0.2345], ["Si", 0.5033, 0.1254, 0.9621], ["O", 0.9988, 0.7534, 0.8771], ["O", 0.5892, 0.0381, 0.9032], ["Si", 0.1434, 0.744, 0.589], ["Si", 0.4804, 0.3517, 0.6198], ["O", 0.7092, 0.0934, 0.5247], ["Si", 0.2219, 0.5686, 0.2313], ["O", 0.199, 0.8526, 0.3297], ["O", 0.1202, 0.1674, 0.8648], ["O", 0.4519, 0.7433, 0.5674], ["O", 0.3945, 0.0601, 0.0051], ["O", 0.5462, 0.9061, 0.7211], ["Si", 0.8957, 0.3024, 0.4425], ["O", 0.6015, 0.8958, 0.4849], ["O", 0.9618, 0.1827, 0.4533], ["Si", 0.2157, 0.9615, 0.665], ["O", 0.8502, 0.724, 0.4844], ["O", 0.7898, 0.7297, 0.275], ["Si", 0.9098, 0.4634, 0.0697], ["O", 0.4903, 0.3998, 0.7479], ["O", 0.2104, 0.387, 0.5031], ["O", 0.3922, 0.4045, 0.9503], ["O", 0.7821, 0.1778, 0.1457], ["O", 0.6163, 0.3678, 0.9151], ["Si", 0.0997, 0.7982, 0.2491], ["Si", 0.5423, 0.774, 0.4694], ["O", 0.1895, 0.6019, 0.909], ["O", 0.7543, 0.5535, 0.5961], ["Si", 0.4222, 0.7369, 0.2417], ["Si", 0.0904, 0.5088, 0.9061], ["O", 0.2693, 0.4705, 0.6935], ["Sc", 0.1035, 0.8066, 0.9824], ["Si", 0.0483, 0.1549, 0.3522], ["O", 0.0855, 0.8608, 0.1327], ["O", 0.8267, 0.4554, 0.961], ["O", 0.0061, 0.5425, 0.8069], ["O", 0.4786, 0.4645, 0.1384], ["O", 0.142, 0.2878, 0.6857], ["Si", 0.7023, 0.2397, 0.0551], ["O", 0.1353, 0.2594, 0.3427], ["O", 0.9838, 0.8097, 0.3198], ["Si", 0.8481, 0.19, 0.8265], ["Si", 0.1253, 0.3829, 0.4012], ["O", 0.6216, 0.8885, 0.0711], ["O", 0.121, 0.965, 0.9193], ["O", 0.2223, 0.8234, 0.6747], ["O", 0.5887, 0.2693, 0.5975], ["Si", 0.72, 0.9581, 0.5127], ["Si", 0.2465, 0.3555, 0.6293], ["O", 0.4659, 0.2165, 0.8696], ["Si", 0.7586, 0.6227, 0.4814], ["Si", 0.0578, 0.0512, 0.834], ["O", 0.6358, 0.6767, 0.4566], ["O", 0.9462, 0.2832, 0.8018], ["O", 0.7625, 0.186, 0.7207], ["O", 0.6925, 0.5294, 0.8005], ["O", 0.3912, 0.8436, 0.1535], ["O", 0.6408, 0.5541, 0.0162], ["O", 0.0421, 0.6974, 0.6618], ["O", 0.2444, 0.9857, 0.5329], ["Si", 0.7808, 0.5936, 0.2595], ["Si", 0.8836, 0.2438, 0.2045], ["O", 0.2614, 0.4973, 0.1201], ["O", 0.5788, 0.1845, 0.0573], ["O", 0.2691, 0.7953, 0.9311], ["O", 0.8411, 0.3049, 0.3179], ["O", 0.657, 0.5477, 0.2342], ["Si", 0.5048, 0.8149, 0.0788], ["O", 0.9953, 0.3972, 0.4446], ["Si", 0.6122, 0.4806, 0.1285], ["Sc", 0.3568, 0.5791, 0.6082], ["O", 0.7751, 0.2183, 0.9384], ["Si", 0.699, 0.4769, 0.9218], ["O", 0.9315, 0.3398, 0.1197], ["Si", 0.8599, 0.8005, 0.3714], ["O", 0.5249, 0.7026, 0.1539], ["O", 0.3896, 0.6165, 0.9907], ["O", 0.7068, 0.861, 0.8564], ["O", 0.8451, 0.6811, 0.7517], ["Si", 0.161, 0.9305, 0.4358], ["O", 0.8075, 0.9209, 0.4124], ["O", 0.4696, 0.7838, 0.3564], ["Si", 0.6097, 0.9105, 0.9353], ["O", 0.8023, 0.541, 0.3831], ["O", 0.166, 0.4801, 0.3156], ["O", 0.3354, 0.6372, 0.2666], ["O", 0.0264, 0.5161, 0.0254], ["Si", 0.6691, 0.8525, 0.7239], ["O", 0.2246, 0.6554, 0.5346], ["O", 0.7985, 0.3007, 0.5357], ["Sc", 0.2979, 0.9649, 0.9204], ["O", 0.8654, 0.5488, 0.1647], ["O", 0.4866, 0.8368, 0.9398], ["Si", 0.7126, 0.2119, 0.5952], ["O", 0.6837, 0.3636, 0.116], ["O", 0.3187, 0.9823, 0.7533], ["O", 0.102, 0.0357, 0.3777], ["Si", 0.7351, 0.6185, 0.7122], ["O", 0.4631, 0.4638, 0.5476], ["O", 0.1309, 0.6685, 0.2146], ["Si", 0.4879, 0.3493, 0.8703], ["O", 0.6475, 0.7201, 0.6964]]}, "structure_after_r2scan": {"lattice_angstrom": [[11.7, 0.144, 0.455], [0.144, 12.057, -0.115], [0.455, -0.115, 12.239]], "sites_fractional": [["O", 0.0934, 0.0168, 0.7061], ["Sc", 0.3909, 0.8113, 0.7054], ["O", 0.9242, 0.0774, 0.8518], ["O", 0.1269, 0.3932, 0.8655], ["Si", 0.0795, 0.2894, 0.799], ["O", 0.7314, 0.8946, 0.6431], ["Si", 0.9768, 0.685, 0.7695], ["O", 0.0833, 0.8385, 0.5027], ["Si", 0.3098, 0.6627, 0.8819], ["O", 0.3644, 0.2811, 0.626], ["O", 0.3648, 0.6526, 0.7578], ["Si", 0.3764, 0.5033, 0.0471], ["O", 0.9763, 0.1456, 0.2289], ["Si", 0.506, 0.138, 0.9637], ["O", 0.0061, 0.7779, 0.8569], ["O", 0.6001, 0.0433, 0.917], ["Si", 0.1442, 0.7419, 0.5739], ["Si", 0.4828, 0.3513, 0.6293], ["O", 0.71, 0.0846, 0.5451], ["Si", 0.2199, 0.5667, 0.2418], ["O", 0.2011, 0.8428, 0.3212], ["O", 0.1224, 0.176, 0.855], ["O", 0.4486, 0.7399, 0.5679], ["O", 0.3855, 0.0795, 0.9896], ["O", 0.5218, 0.8911, 0.751], ["Si", 0.8973, 0.293, 0.4448], ["O", 0.5844, 0.9015, 0.4936], ["O", 0.9631, 0.1724, 0.4443], ["Si", 0.2113, 0.9614, 0.6512], ["O", 0.8724, 0.7139, 0.4707], ["O", 0.7896, 0.7269, 0.2804], ["Si", 0.911, 0.4556, 0.0738], ["O", 0.4834, 0.4069, 0.7531], ["O", 0.2208, 0.3506, 0.4862], ["O", 0.3894, 0.4031, 0.9571], ["O", 0.7717, 0.1864, 0.1553], ["O", 0.6183, 0.3851, 0.9135], ["Si", 0.1037, 0.7902, 0.2447], ["Si", 0.5439, 0.7745, 0.4732], ["O", 0.183, 0.6112, 0.9068], ["O", 0.7706, 0.5602, 0.5985], ["Si", 0.4212, 0.7377, 0.2522], ["Si", 0.0844, 0.5166, 0.9023], ["O", 0.2516, 0.4728, 0.6627], ["Sc", 0.1102, 0.816, 0.9624], ["Si", 0.05, 0.1453, 0.3372], ["O", 0.1157, 0.8272, 0.1197], ["O", 0.8351, 0.4428, 0.9681], ["O", 0.9949, 0.5624, 0.8197], ["O", 0.4737, 0.4834, 0.1314], ["O", 0.1348, 0.2868, 0.6749], ["Si", 0.6946, 0.2458, 0.0669], ["O", 0.1371, 0.2485, 0.3227], ["O", 0.9797, 0.8295, 0.3039], ["Si", 0.845, 0.1914, 0.8349], ["Si", 0.1331, 0.3652, 0.3938], ["O", 0.6271, 0.8936, 0.0812], ["O", 0.1329, 0.9759, 0.9131], ["O", 0.2145, 0.8239, 0.659], ["O", 0.5918, 0.2639, 0.6165], ["Si", 0.7074, 0.9511, 0.5261], ["Si", 0.2434, 0.3495, 0.6146], ["O", 0.4895, 0.2238, 0.8665], ["Si", 0.772, 0.6227, 0.4842], ["Si", 0.063, 0.0584, 0.8338], ["O", 0.6507, 0.6883, 0.4741], ["O", 0.94, 0.286, 0.8053], ["O", 0.7639, 0.1817, 0.7326], ["O", 0.7282, 0.5282, 0.8055], ["O", 0.3976, 0.8606, 0.1918], ["O", 0.6554, 0.5632, 0.0206], ["O", 0.0493, 0.6855, 0.6531], ["O", 0.2357, 0.9813, 0.5192], ["Si", 0.7733, 0.5928, 0.2646], ["Si", 0.8796, 0.2415, 0.2093], ["O", 0.2558, 0.5119, 0.1204], ["O", 0.5668, 0.1965, 0.0641], ["O", 0.281, 0.7982, 0.8961], ["O", 0.8399, 0.2998, 0.3274], ["O", 0.6457, 0.5576, 0.2385], ["Si", 0.5031, 0.8312, 0.099], ["O", 0.9994, 0.3844, 0.445], ["Si", 0.61, 0.4953, 0.1295], ["Sc", 0.3595, 0.5754, 0.595], ["O", 0.768, 0.2214, 0.9483], ["Si", 0.7129, 0.4803, 0.9252], ["O", 0.9323, 0.3352, 0.1261], ["Si", 0.8609, 0.7983, 0.3689], ["O", 0.5156, 0.7062, 0.146], ["O", 0.3886, 0.6167, 0.9746], ["O", 0.6969, 0.8541, 0.8624], ["O", 0.8454, 0.701, 0.7448], ["Si", 0.1579, 0.9247, 0.4252], ["O", 0.7986, 0.9105, 0.4242], ["O", 0.4842, 0.7634, 0.36], ["Si", 0.6093, 0.9169, 0.951], ["O", 0.7944, 0.5371, 0.3816], ["O", 0.1801, 0.4669, 0.3197], ["O", 0.3303, 0.6409, 0.2707], ["O", 0.0289, 0.5103, 0.0265], ["Si", 0.6504, 0.8396, 0.7398], ["O", 0.2358, 0.658, 0.516], ["O", 0.8029, 0.2901, 0.5469], ["Sc", 0.3176, 0.9713, 0.9002], ["O", 0.8594, 0.5433, 0.1665], ["O", 0.4763, 0.8612, 0.9705], ["Si", 0.7168, 0.2039, 0.6115], ["O", 0.6744, 0.3723, 0.1189], ["O", 0.3138, 0.9806, 0.7326], ["O", 0.107, 0.0277, 0.3613], ["Si", 0.7445, 0.6211, 0.7164], ["O", 0.4764, 0.4564, 0.5511], ["O", 0.1142, 0.6553, 0.2451], ["Si", 0.494, 0.357, 0.8713], ["O", 0.6359, 0.7067, 0.7162]]}, "run_times": ["r²SCAN and HSE06 on the channel's crystal in our DFT code (4 atoms): 11 s on 16 vCPUs (Intel Xeon).", "melt, quench and vibrations of the glass with PET-MAD, 6 runs (115 atoms): 929 to 3,135 s each on 4 vCPUs (AMD EPYC, Intel Xeon).", "r²SCAN relaxation of the glass in our DFT code, 6 runs (115 atoms): 183 to 496 s each on 16 vCPUs (AMD EPYC, Intel Xeon).", "levels of the glass in our DFT code, once with HSE06 and twice with dielectric-dependent PBE0, 6 runs (115 atoms): 244 to 432 s each on 16 vCPUs (AMD EPYC, Intel Xeon).", "melt and quench of the insulator on the channel with PET-MAD, 10 runs (298 atoms): 1,289 to 6,623 s each on 16 vCPUs (AMD EPYC).", "r²SCAN relaxation of the stack in our DFT code, 10 runs (388 atoms): 256 to 1,274 s each on 16 vCPUs (AMD EPYC, Intel Xeon)."]}